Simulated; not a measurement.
{"step": "CHNH2* → CNH2* + H*", "face": "Al₃Ti(110)", "about": "Part of a network of reactions for the thermal atomic layer deposition of Al3Ti on itself. The slab was cut from the crystal at rev-vdW-DF2's lattice (a = 3.833, c = 8.610 Å), and is 8.1 Å thick, with its lowest 57% of atoms held and Al outermost. In rev-vdW-DF2 it had the lowest surface energy of 23 endings of 9 low-index faces that aren't polar, each in its smallest cell, at chemical potentials midway between those of the film's equilibria with its two neighbouring solids. In rev-vdW-DF2's tests of this slab with Cl, CO and an adatom, a finer k-mesh than the energies' moved an energy of adsorption by up to 0.03 eV (1.9%), a wider cell (where the site was the same) by 0.007 eV (0.5%), and more held layers by 0.07 eV (4.5%), where the percentages are of those energies' mean size.", "method": "Plane-wave PAW DFT in our DFT code. rev-vdW-DF2 made the structures and vibrations, from starts that learned potentials proposed, and r²SCAN+rVV10, optB88-vdW and RPBE are single points on those structures. optB88-vdW is close kin to rev-vdW-DF2, so their agreement shows little, and RPBE has no dispersion, so it binds large fragments too weakly. A star marks what is adsorbed. Each fragment is alone in its cell on a clean face, where a film that grows is crowded and rough. Energies are electronic, with no zero-point energy unless they say so. The slab is Al66Ti18, with its lowest 48 atoms held, in a cell of 1.40 nm² by 25 Å, with a dipole correction. Its k-mesh is 2×2 shifted for structures and 3×3 shifted for energies, which are extrapolated from a Gaussian smearing of 0.2 eV. Each energy had a search for lower electronic states. rev-vdW-DF2's also tested for a magnet, and the other methods have spin only where it found one. Wavenumbers are with the slab held still, so by the reduced mass the stretch of a bond to one of its atoms is too low, by up to about half where that atom is much the lighter. Reactants and products are each at their lowest found, and apart, from runs that aren't among those timed here. Atoms count as bonded within 1.22 times the sum of their covalent radii plus 0.1 Å, and hollows of different stacking aren't told apart.", "search": "The learned potential PET-MAD began 18 scans and 40 guesses with the bonds half made, and refined the lowest, which it also tried at 24 other places. Another learned potential climbed from 32 copies of the lowest tops. DFT tried 4 of the lowest paths, and a lower one may exist. Moves between sites and conformers are taken to be faster than the step. One calculator jumped between all these structures, which is the likely cause of any warning on its trajectory's energy.", "known_errors": ["Against 15 barriers of small molecules on Ru, Rh, Ir and NiAl, derived from measurements (three are those of functionals that match molecular beams, one of them RPBE), the mean absolute error was 0.41 eV (46% of the mean size) in rev-vdW-DF2, 0.50 (55%) in r²SCAN+rVV10, 0.35 (39%) in optB88-vdW and 0.16 (18%) in RPBE. On average rev-vdW-DF2 put the 7 from the gas 0.56 eV (77%) too low, the 5 splittings on the surface 0.29 eV (31%) too low and the 3 recombinations 0.28 eV (22%) too high. In rev-vdW-DF2, 29 differences between them of over 0.2 eV (0.87 on average) were 58% off, and 86% had the right sign. So rev-vdW-DF2 missed our pass mark (0.2 eV and 25%, with differences under 50% off and 85% right in sign). RPBE met it. Trends between faces are barely tested. No measured case had a halogen, a precursor or a large ligand, or was on Mo or a silicide.", "A random 162 steps were searched again on PET-MAD alone, about three times as hard and from another seed. In rev-vdW-DF2 its top was over 0.1 eV lower (about 14% of a typical barrier) in 24, and that much higher in 11. Only 10 of the lower ones were converged saddles that lead to the products, and those were at most 0.5 eV lower.", "As a test of the program alone, VASP made r²SCAN+rVV10 single points on the same structures for 1099 steps of smaller fragments without spin. Its barriers differed from our DFT code's by a mean 0.004 eV (0.6% of their mean size), and by at most 0.03."], "outcome": "The top is a saddle that was converged on DFT's forces, with a negative curvature along its mode. DFT relaxations from its two sides gave the structures before and after it. Those could stop at 0.05 eV/Å, so either may be a shelf and no true minimum.", "top_above_the_reactants_eV": {"rev-vdW-DF2": 0.59, "r²SCAN+rVV10": 0.64, "optB88-vdW": 0.63, "RPBE": 0.69, "range": "0.10 eV, 16% of their mean size (0.05 eV without RPBE)"}, "reaction_energy_eV": {"rev-vdW-DF2": 0.11, "r²SCAN+rVV10": 0.14, "optB88-vdW": 0.15, "RPBE": 0.31, "range": "0.20 eV, 113% of their mean size (0.04 eV without RPBE)", "signs": "agree"}, "rates": {"about": "By transition-state theory, at kT/h over the highest in free energy of the top and the two sides, with no tunnelling, diffusion or count of equivalent paths. Where two fragments meet, a constant is per site, and is to be multiplied by both coverages. The adsorbate's atoms vibrate harmonically on a rigid slab, with imaginary modes and those under 50 cm⁻¹ raised to that, which understates the entropy of what is loosely bound.", "°C": [200, 300, 400], "forward": {"rev-vdW-DF2_zero_point_change_to_the_top_eV": -0.18, "rev-vdW-DF2_prefactor_over_the_top_at_300_°C_per_s": "9.9e+12", "log10_rate_constant_per_s": {"rev-vdW-DF2": [8.6, 9.4, 10.0], "r²SCAN+rVV10": [8.0, 9.0, 9.6], "optB88-vdW": [8.2, 9.1, 9.7], "RPBE": [7.5, 8.5, 9.3], "range": [1.1, 0.9, 0.7], "range_without_RPBE": [0.6, 0.4, 0.4]}}, "backward": {"rev-vdW-DF2_zero_point_change_to_the_top_eV": -0.06, "rev-vdW-DF2_prefactor_over_the_top_at_300_°C_per_s": "1.8e+13", "log10_rate_constant_per_s": {"rev-vdW-DF2": [8.8, 9.6, 10.2], "r²SCAN+rVV10": [8.5, 9.4, 10.0], "optB88-vdW": [8.7, 9.6, 10.2], "RPBE": [9.8, 10.5, 11.0], "range": [1.3, 1.1, 1.0], "range_without_RPBE": [0.3, 0.2, 0.2]}}}, "in_rev-vdW-DF2": {"apart": {"CHNH2*": "C to 2 Al and 1 Ti; N to 1 Al", "CNH2*": "C to 3 Al and 1 Ti; N to 1 Al", "H*": "H to 2 Al and 1 Ti"}, "along_the_path": {"before": {"eV_against_the_top_on_the_structures_mesh": -0.6, "parting_C1–H2_Å": 1.1, "bonded": "C to 2 Al and 1 Ti; N to 1 Al"}, "top": {"eV_against_the_top_on_the_structures_mesh": 0.0, "parting_C1–H2_Å": 1.78, "bonded": "C to 2 Al and 1 Ti; H to 1 Al and 1 Ti; N to 1 Al"}, "after": {"eV_against_the_top_on_the_structures_mesh": -0.16, "parting_C1–H2_Å": 2.38, "bonded": "C to 2 Al and 1 Ti; H to 2 Al and 1 Ti; N to 1 Al"}}, "at_the_top": {"bonds_to_the_slab_Å": {"C1–Al(s)": [1.95, 2.07], "C1–Ti(s)": [2.07], "H2–Ti(s)": [1.85], "H2–Al(s)": [1.87], "N3–Al(s)": [2.16]}, "own_bonds_Å": {"C1–N3": 1.43, "N3–H4": 1.02, "N3–H5": 1.03}, "bader_charge_e": -2.12, "bader_charges_e": {"C1": -1.13, "H2": -0.56, "N3": -1.18, "H4": 0.38, "H5": 0.36}, "work_function_eV": {"clean": 4.3, "with_it": 3.82}, "d_band_centre_of_the_bonded_atoms_when_clean_eV": 1.23, "largest_move_of_a_slab_atom_Å": 0.25, "wavenumbers_cm-1": "453i 165 190 330 346 469 581 612 765 1090 1110 1304 1547 3230 3384", "structure_Å": "C1 0.00 0.00 0.66; H2 -0.44 -1.72 0.55; N3 0.87 0.10 1.79; H4 0.50 0.54 2.65; H5 1.44 -0.73 1.99; Ti(s) 0.09 -1.08 -1.10; Al(s) 1.60 1.17 0.06; Al(s) -1.40 1.23 0.09; Al(s) -1.27 -3.30 -0.02"}}, "run_times": ["a search for a fragment's poses with the learned potential PET-MAD (89 atoms): 235 s on 16 vCPUs (AMD EPYC).", "a search for a step's saddles with the learned potential PET-MAD (89 atoms): 632 s on 16 vCPUs (Intel Xeon).", "rev-vdW-DF2 search for a saddle and its ends in our DFT code, with the learned potential PET-MAD choosing the steps, 2 runs (89 atoms): 510 to 1,147 s each on 16 vCPUs (AMD EPYC, Intel Xeon).", "rev-vdW-DF2 relaxation of a slab in our DFT code (84 atoms): 22 s on 16 vCPUs (AMD EPYC).", "rev-vdW-DF2 single point on a slab in our DFT code, with a search for lower electronic states, 3 runs (84 to 89 atoms): 16 to 228 s each on 16 vCPUs (AMD EPYC).", "r²SCAN+rVV10 single point on a slab in our DFT code, with a search for lower electronic states, 2 runs (84 to 89 atoms): 87 to 93 s each on 16 vCPUs (AMD EPYC).", "optB88-vdW single point on a slab in our DFT code, with a search for lower electronic states, 2 runs (84 to 89 atoms): 23 to 66 s each on 16 vCPUs (AMD EPYC, Intel Xeon).", "RPBE single point on a slab in our DFT code, with a search for lower electronic states, 2 runs (84 to 89 atoms): 21 to 80 s each on 16 vCPUs (AMD EPYC, Intel Xeon).", "searches for saddles and their ends with a learned potential, and not DFT (89 atoms): 35 s on one shared H100.", "rev-vdW-DF2 force constants of an adsorbate by finite differences in our DFT code (89 atoms): 486 s on 16 vCPUs (Intel Xeon)."]}